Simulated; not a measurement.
{"formula": "Fe2CoCuN", "space_group": "P4/mmm", "property": "Bader charges", "method": {"name": "r²SCAN, with Bader's analysis of the density", "program": "our DFT code", "known_error": "In our tests on over 100 crystals, our DFT code's and VASP's mean charges of an element differed by 0.01 e in the median, and by about 0.3 e at most, in perchlorates, where our DFT code's match a calculation with all the electrons."}, "notes": ["A Bader charge is not an oxidation state: in a salt it's usually smaller, and in an alloy it also counts how the atoms share the space.", "Our own script averages the atoms' charges, and gives any maximum of the density on a bond between two like atoms of a non-metal or metalloid to those atoms.", "Electrons between the atoms, as in an electride, count as an atom's unless the density has a maximum there.", "The remaining notes are on the crystal's structure and ground state.", "r²SCAN can give a metal moments that are too large, or that the real one lacks, and can choose the wrong order."], "structure": {"cell": {"a": 3.778, "c": 3.751}, "sites": [["Fe", "2e", 0, 0.5, 0.5], ["Co", "1a", 0, 0, 0], ["Cu", "1c", 0.5, 0.5, 0], ["N", "1b", 0, 0, 0.5]], "relaxed_in": "r²SCAN", "starting_structure": "a calculated one from the Alexandria database"}, "values": {"mean_charges_e": {"Fe": 0.68, "Co": 0.4, "Cu": -0.26, "N": -1.51}, "mean_basin_volumes_Å3": {"Fe": 10.5, "Co": 10.9, "Cu": 13.4, "N": 8.2}}, "ground_state": {"method": "r²SCAN", "program": "our DFT code", "energy_above_hull_meV_per_atom": 158, "magnetic_order": "ferromagnetic"}, "run_times": {"this_property": ["Our DFT code, r²SCAN single point with Bader charges (5 atoms, 1,600 k-points, spin-polarised): 3.6 min on 4 vCPUs (AMD EPYC)."]}}